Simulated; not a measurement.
{"step": "Si2H6* → SiH3SiH2* + H*", "covered_by": "(Cp)*, 4 in the cell, or 2.7 a nm²", "abbreviations": {"Cp": "cyclopentadienyl, C5H5"}, "face": "CoSi₂(111)", "about": "Part of a network of reactions for the thermal atomic layer deposition of CoSi2 on itself. The slab was cut from the crystal at rev-vdW-DF2's lattice (a = 5.349 Å), and is 10.7 Å thick, with its lowest 50% of atoms held and Si outermost. In rev-vdW-DF2 it had the lowest surface energy of 18 endings of 9 low-index faces that aren't polar, each in its smallest cell, at chemical potentials midway between those of the film's equilibria with its two neighbouring solids. In rev-vdW-DF2's tests of this slab with Cl, CO and an adatom, a finer k-mesh than the energies' moved an energy of adsorption by up to 0.02 eV (1.6%), a wider cell (where the site was the same) by 0.01 eV (1.2%), and more held layers by 0.09 eV (7.5%), where the percentages are of those energies' mean size.", "method": "Plane-wave PAW DFT in our DFT code. rev-vdW-DF2 made the structures and vibrations, from starts that learned potentials proposed, and r²SCAN+rVV10, optB88-vdW and RPBE are single points on those structures. optB88-vdW is close kin to rev-vdW-DF2, so their agreement shows little. RPBE has no dispersion, so it binds large fragments too weakly, to the slab and to each other. A star marks what is adsorbed. Energies are electronic, with no zero-point energy unless they say so. PET-MAD ran with D3 dispersion. The slab is Co48Si96, with its lowest 72 atoms held, in a cell of 1.49 nm² by 30 Å, with a dipole correction. Its k-mesh is 2×2 shifted for structures and 3×3 shifted for energies, which are extrapolated from a Gaussian smearing of 0.2 eV. Each energy had a search for lower electronic states. rev-vdW-DF2's also tested for a magnet, and the other methods have spin only where it found one. In a bond or a structure the slab's atoms are marked (s) and the layer's (l), and z is from the slab's highest atom under the layer alone. Atoms count as bonded within 1.22 times the sum of their covalent radii plus 0.1 Å, and hollows of different stacking aren't told apart. Wavenumbers are with the slab held still, so by the reduced mass the stretch of a bond to one of its atoms is too low, by up to about half where that atom is much the lighter. The layer is held still too, so the stretch of a heavy atom's bond to one of its light atoms can be several times too low. The layer's copies are spectators, and whatever the equation names is added to them. Every structure has that same count, which stay whole on the slab but are arranged anew, and its energy is taken against the layer alone, as its own search arranged it, which needn't be the lowest way. What is added can squeeze the spectators into the rest of a small cell, which can cost more than on a wide face at this coverage. Only a metal atom that is added, bare or in a complex, may bond to spectators, and not if one of its ligands is their like. Any other bond to one counts as another species, and so as another step. Whether such a layer would form, or last at a process's temperature, isn't tested here. Each reactant and product is at its lowest found, in a cell of its own with the whole layer. But Si2H6* was sought by landing the free molecule, so a lower form may lie behind a barrier. A path may pass through such a form, and the values still count from the given one.", "the_layer_alone_in_rev-vdW-DF2": {"copies_by_their_bonds": {"C to 1 Co; C to 1 Co and 1 Si; C to 1 Si": 2, "C to 1 Co and 1 Si (×2); C to 1 Si": 1, "C to 1 Co and 1 Si; C to 1 Si (×2)": 1}}, "search": "The learned potential PET-MAD began 18 scans and 40 guesses with the bonds half made, tried tops in 160 further arrangements of the spectators, and refined the lowest. Another search began from a low pose of Si2H6* that DFT had relaxed. DFT tried only the lowest few paths, and a lower one may exist. Moves between sites, of the spectators too, are taken to be faster than the step.", "known_errors": ["Against 15 barriers of small molecules on Ru, Rh, Ir and NiAl, derived from measurements (three are those of functionals that match molecular beams, one of them RPBE), the mean absolute error was 0.41 eV (46% of the mean size) in rev-vdW-DF2, 0.50 (55%) in r²SCAN+rVV10, 0.35 (39%) in optB88-vdW and 0.16 (18%) in RPBE. On average rev-vdW-DF2 put the 7 from the gas 0.56 eV (77%) too low, the 5 splittings on the surface 0.29 eV (31%) too low and the 3 recombinations 0.28 eV (22%) too high. In rev-vdW-DF2, 29 differences between them of over 0.2 eV (0.87 on average) were 58% off, and 86% had the right sign. So rev-vdW-DF2 missed our pass mark (0.2 eV and 25%, with differences under 50% off and 85% right in sign). RPBE met it. Trends between faces are barely tested. No measured case had a halogen, a precursor or a large ligand, or was on Mo or a silicide.", "That check is of clean faces. Among spectators only two values were checked, water's binding among O on Ru and CO's barrier to burning among O on Rh (with 0.44 of a layer, against the measured 0.5), and the mean absolute error was 0.18 eV (20% of the mean size) in rev-vdW-DF2, 0.33 (37%) in r²SCAN+rVV10, 0.18 (21%) in optB88-vdW and 0.27 (30%) in RPBE. These are too few for a pass.", "A lower arrangement may exist. A fragment that is no step's reactant has seldom had such a start.", "Of 161 random states and tops on covered faces, a search twice as long from another seed found one lower by over 0.1 eV for 29 (18%), by 1.12 eV at most, and only a higher one for 25. It found one for 1 of the 2 that had none.", "In 14 random cases with no spin in the narrower cells, VASP's r²SCAN+rVV10 gave the saddles' heights over their two ends within 0.008 eV of this program's on average (1.0% of their mean size), and 0.04 eV at worst."], "outcome": "The top is a saddle that was converged on DFT's forces, with a negative curvature along its mode. DFT relaxations from its two sides gave the structures before and after it. Those could stop at 0.05 eV/Å, so either may be a shelf and no true minimum. It's the highest point of a path of several stages, not all of which DFT followed. The reactants are still whole on both sides of this saddle, so it only changes how they're bound. ", "top_above_the_reactants_eV": {"covered": {"rev-vdW-DF2": 0.76, "r²SCAN+rVV10": 1.09, "optB88-vdW": 0.36, "RPBE": 0.68, "range": "0.73 eV, 101% of their mean size (0.73 eV without RPBE)"}}, "top_above_the_free_molecule_eV": {"covered": {"rev-vdW-DF2": 0.39, "r²SCAN+rVV10": 0.72, "optB88-vdW": -0.12, "RPBE": 0.93, "signs": "differ"}}, "top_above_the_products_eV": {"covered": {"rev-vdW-DF2": 1.33, "r²SCAN+rVV10": 1.64, "optB88-vdW": 1.14, "RPBE": 1.08, "range": "0.56 eV, 43% of their mean size (0.50 eV without RPBE)"}}, "reaction_energy_eV": {"covered": {"rev-vdW-DF2": -0.57, "r²SCAN+rVV10": -0.55, "optB88-vdW": -0.78, "RPBE": -0.4, "range": "0.38 eV, 66% of their mean size (0.23 eV without RPBE)", "signs": "agree"}, "clean": {"rev-vdW-DF2": -1.43, "r²SCAN+rVV10": -2.02, "optB88-vdW": -1.06, "RPBE": -1.11}}, "rates": {"about": "By transition-state theory, at kT/h over the highest in free energy of the top and the two sides, with no tunnelling, diffusion or count of equivalent paths. Where two fragments meet, a constant is per site, and is to be multiplied by both coverages. The adsorbate's atoms vibrate harmonically on a rigid slab, with imaginary modes and those under 50 cm⁻¹ raised to that, which understates the entropy of what is loosely bound. They leave out the layer's own vibrations and the entropy of its arrangements.", "°C": [200, 300, 400], "forward": {"rev-vdW-DF2_zero_point_change_to_the_top_eV": -0.03, "rev-vdW-DF2_prefactor_over_the_top_at_300_°C_per_s": "7.1e+11", "log10_rate_constant_per_s": {"rev-vdW-DF2": [4.2, 5.5, 6.4], "r²SCAN+rVV10": [0.6, 2.6, 4.0], "optB88-vdW": [8.4, 9.0, 9.4], "RPBE": [5.0, 6.2, 7.0], "range": [7.8, 6.4, 5.4], "range_without_RPBE": [7.8, 6.4, 5.4]}}, "backward": {"rev-vdW-DF2_zero_point_change_to_the_top_eV": 0.01, "rev-vdW-DF2_prefactor_over_the_top_at_300_°C_per_s": "5.9e+13", "log10_rate_constant_per_s": {"rev-vdW-DF2": [-0.5, 2.0, 3.8], "r²SCAN+rVV10": [-3.9, -0.8, 1.4], "optB88-vdW": [1.5, 3.7, 5.2], "RPBE": [2.1, 4.2, 5.6], "range": [6.0, 5.0, 4.2], "range_without_RPBE": [5.4, 4.5, 3.8]}}, "from_the_gas": {"about": "Of an ideal gas that is trapped at every collision, and then either leaves or takes this step, on 15 sites a nm². It assumes a free way to where the path begins, which may be a ready hole in the layer, so the real chance may be orders of magnitude lower.", "collisions_per_site_and_s_at_10_Pa": [10000.0, 9300.0, 8600.0], "log10_chance_per_collision_if_the_way_in_is_free": {"rev-vdW-DF2": [-7.6, -6.7, -6.1], "r²SCAN+rVV10": [-11.1, -9.7, -8.6], "optB88-vdW": [-2.1, -2.2, -2.2], "RPBE": [-13.3, -11.4, -10.1], "range": [11.2, 9.2, 7.9], "range_without_RPBE": [9.0, 7.5, 6.4]}}}, "in_rev-vdW-DF2": {"apart": {"Si2H6*": "it lies clear of the slab", "H*": "H to 1 Co and 1 Si", "SiH3SiH2*": "Si to 1 Co and 1 Si; H to 1 Si"}, "along_the_path": {"before": {"eV_against_the_top_on_the_structures_mesh": -0.27, "parting_Si5–H6_Å": 1.5, "bonded": "it lies clear of the slab"}, "top": {"eV_against_the_top_on_the_structures_mesh": 0.0, "parting_Si5–H6_Å": 1.53, "bonded": "no bond to the slab"}, "after": {"eV_against_the_top_on_the_structures_mesh": -0.37, "parting_Si5–H6_Å": 1.93, "bonded": "Si to 1 Co and 1 Si; H to 1 Co and 1 Si"}}, "at_the_top": {"bonds_to_the_slab_Å": "none, and the nearest contact is 2.08 Å", "own_bonds_Å": {"Si1–H2": 1.5, "Si1–H3": 1.5, "Si1–H4": 1.49, "Si1–Si5": 2.35, "Si5–H6": 1.53, "Si5–H7": 1.49, "Si5–H8": 1.5}, "bader_charge_e": -0.01, "bader_charges_e": {"Si1": 2.0, "H2": -0.64, "H3": -0.64, "H4": -0.64, "Si5": 1.81, "H6": -0.61, "H7": -0.64, "H8": -0.64}, "work_function_eV": {"the_layer_alone": 3.91, "with_it": 4.3}, "wavenumbers_cm-1": "35i 40 53 68 113 123 262 353 388 415 580 604 768 852 856 891 903 907 1768 2115 2137 2148 2158 2165", "to_the_nearest_spectators_Å": ["H7–H(l) 2.24", "Si5–H(l) 2.78", "H7–C(l) 2.93"]}}, "notes": ["Some of the clean face's values are from a cell of another width.", "On the clean face, the Si–H distance is already 2.05 Å in the minimum before the saddle, which is past what counts as a bond. ", "The two faces' tops are bound in unlike ways, so their difference includes a change of path.", "Where a top lies below the reactants or the products, the barrier is only the rise to the higher of those.", "In RPBE the reactant lies above the free molecule at this structure, so barriers and rates from that state mean little there."], "notes_on_the_results": {"doubts": ["SiH3SiH2* on the clean face is 0.34 eV higher in rev-vdW-DF2 in the lowest pose found with no bond past the usual limit."]}, "run_times": ["a search for a fragment's layers with the learned potential PET-MAD (244 atoms): 6,794 s on 16 vCPUs (AMD EPYC).", "anneals by molecular dynamics, and relaxations with a learned potential, and not DFT (184 atoms): 111 s on one shared H100.", "relaxations with a learned potential, and not DFT (184 atoms): 4 s on one shared H100.", "rev-vdW-DF2 relaxation of a slab in our DFT code, 5 runs (184 atoms): 186 to 1,171 s each on 16 vCPUs (AMD EPYC, Intel Xeon).", "rev-vdW-DF2 single point on a slab in our DFT code, with a search for lower electronic states, 3 runs (184 to 192 atoms): 44 to 1,447 s each on 16 vCPUs (AMD EPYC, Intel Xeon).", "a search for a fragment's poses with the learned potential PET-MAD (152 atoms): 424 s on 16 vCPUs (AMD EPYC).", "a search for a step's saddles with the learned potential PET-MAD, 3 runs (152 to 192 atoms): 3,228 to 4,983 s each on 16 vCPUs (AMD EPYC, Intel Xeon).", "a search for a fragment's poses among spectators with the learned potential PET-MAD (192 atoms): 1,113 s on 16 vCPUs (AMD EPYC).", "rev-vdW-DF2 search for a saddle and its ends in our DFT code, with the learned potential PET-MAD choosing the steps, 2 runs (192 atoms): 1,653 to 6,761 s each on 16 vCPUs (AMD EPYC).", "r²SCAN+rVV10 single point on a slab in our DFT code, with a search for lower electronic states, 2 runs (184 to 192 atoms): 327 to 473 s each on 16 vCPUs (AMD EPYC).", "optB88-vdW single point on a slab in our DFT code, with a search for lower electronic states, 2 runs (184 to 192 atoms): 95 to 164 s each on 16 vCPUs (AMD EPYC).", "RPBE single point on a slab in our DFT code, with a search for lower electronic states, 2 runs (184 to 192 atoms): 117 to 157 s each on 16 vCPUs (AMD EPYC, Intel Xeon).", "rev-vdW-DF2 force constants of an adsorbate by finite differences in our DFT code, 2 runs (192 atoms): 832 to 842 s each on 16 vCPUs (Intel Xeon)."]}